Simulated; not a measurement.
{"formula": "ZrO2", "space_group": "P2_1/c", "property": "point defect", "of": {"defect": "Nb on Zr's site"}, "method": {"name": "r²SCAN supercell at one k-point, searched from several starting structures in PBEsol, relaxed in VASP, given its energies by single points in our DFT code, corrected for its size, and set against HSE06's band edges", "program": "VASP 6.6.1 for the supercells' structures, with our DFT code for their energies, our DFT code for the band edges and the permittivity, and pydefect 0.10.1 for the correction", "known_error": "Twenty donors' levels were 0.15 eV from measured ones on average, but the seven deeper than 0.1 eV were 0.4 off and the worst 1.4; formation energies were 0.5 eV off for Schottky and Frenkel pairs, nearly all in halides, and a like calculation of neutral oxygen vacancies was 0.8 eV off. All those tests but the oxygen vacancies' had VASP's energies for the supercells, and not our DFT code's. The cells weren't relaxed again in our DFT code, which would usually change the energies only slightly. A capture's relaxation and emission peak are more sensitive to that."}, "notes": ["Charges from +1 to −1 were calculated, in a supercell of 72 atoms whose images lie 9.6 Å apart. There, at one mean-value k-point, away from Γ, VASP relaxed eleven defect structures with PBEsol, and then, with r²SCAN, the best at each charge that the defect held. A relaxation stops, often at its first step in the second functional, once it is predicted to gain under 4 meV more in the first or 8 meV in the second, and that gain is counted. One that runs out of steps may have up to 50 meV left. The size correction (after Kumagai and Oba) uses a static permittivity of 17 to 23 by axis.", "Where Nb has a partly filled d or f shell, its levels are less sure, since r²SCAN misplaces such a shell.", "Each charge's spin was chosen at a k-point that splits degenerate levels, and in PBEsol unless another came close there, so a higher one may be the true one. Only the nearest neighbours are listed, so longer bonds may be left out. HSE06 often makes so wide a gap too narrow, by a few tenths of an eV or, in the widest, by over 2 eV, so levels may lie further from one edge or both than is given, and one just inside the true gap may be missed. The edges' error also passes into the formation energies of charged states, and of those with a shallow or localised carrier.", "The remaining notes are on the crystal's structure and ground state.", "The gap in r²SCAN is typically 20 to 30% too narrow, by our tests."], "caution": "Some of these results are doubtful; see the notes after them.", "values": {"host_band_gap_eV": 5.21, "stable_charges": [1, 0, -1], "transition_levels": [{"charges": "+1/0", "above_valence_band_eV": 3.92, "below_conduction_band_eV": 1.28}, {"charges": "0/-1", "above_valence_band_eV": 4.4, "below_conduction_band_eV": 0.8}], "formation_energy_with_fermi_level_at_valence_band_top_eV": {"+1": -3.48, "0": 0.45, "-1": 4.85}, "formation_energy_with_fermi_level_in_mid_gap_eV": -0.87, "growth_for_these_energies": {"favours_the_defect": "most", "chemical_potentials_from_elements_at_0_K_eV": {"Nb": -1.34, "Zr": -4.18}, "in_equilibrium_with": ["solid NbO₂ from the Materials Project"]}, "unpaired_electrons": {"+1": 0, "0": 1, "-1": 2}, "capture_of_a_carrier": {"charge_before": 0, "captures": "hole", "zero_phonon_line_eV": 3.92, "relaxation_energy_eV": 0.81, "mean_phonon_energy_meV": 79, "huang_rhys_factor": 10.2, "classical_barrier_to_nonradiative_capture_eV": 3.01, "emission_peak_if_radiative_eV": 3.12, "emission_width_at_300_K_eV": 0.62}}, "structure": {"cell": {"a": 5.154, "b": 5.226, "c": 5.331, "beta": 99.41}, "sites": [["Zr", "4e", 0.2239, 0.0421, 0.2903], ["O", "4e", 0.0503, 0.7573, 0.0222], ["O", "4e", 0.4311, 0.1671, 0.6554]], "relaxed_in": "r²SCAN", "starting_structure": "a calculated one from the Open Quantum Materials Database"}, "ground_state": {"method": "r²SCAN", "program": "our DFT code", "energy_above_hull_meV_per_atom": 0, "magnetic_order": "none"}, "notes_on_the_results": {"notes": ["Aligned by the mean electrostatic potential, HSE06's valence-band top lies 0.70 eV below r²SCAN's, and its conduction-band bottom 0.36 eV above r²SCAN's, whose gap is 4.15 eV with the supercell's settings. Unless it is said below, a deep level stays put while those edges move, so its depth changes by that edge's shift.", "The formation energies and levels are from single points in our DFT code with r²SCAN, at the same k-point, on the structures that VASP relaxed: the perfect cell's and the defect's at charges of +1, 0 and −1. The elements' energies are our DFT code's too, as the chemical potentials are. The structures, the spins, the orbitals that decide which states count and the relaxation that follows a capture are VASP's. So are r²SCAN's own gap and band edges above, and the energy by which the perfect crystal traps a carrier, which therefore compares only roughly with the energies here.", "At a charge of +1, it has 7 O at 1.95 to 2.26 Å, where Zr had 7 O at 2.05 to 2.27 Å. At a charge of 0, with one unpaired electron and 88% of the atoms' spin on one Nb, it has 7 O at 2.03 to 2.26 Å, where Zr had 7 O at 2.05 to 2.27 Å. At a charge of −1, with two unpaired electrons and 84% of the atoms' spin on one Nb, it has 7 O at 2.12 to 2.29 Å, where Zr had 7 O at 2.05 to 2.27 Å.", "At a charge of 0 the defect can capture a hole from the valence-band top, which frees 3.92 eV. The atoms then move, by 1.1 amu^½ Å in mass-weighted distance, and give 0.81 eV to phonons, so the emission peaks at 3.12 eV. Of that relaxation, 0.32 eV is the correction for the cell's size, mostly for the ions' polarisation beyond it. The motion and its forces are only those within the cell. By the forces that set off that motion, the phonons' mean energy is 79 meV, and so the Huang–Rhys factor is 10. That makes the band 0.60 eV wide at half its height in the cold, and 0.62 eV at 300 K. The two states' parabolas cross 3.0 eV up, which is the classical barrier to capture without light. Any error in HSE06's gap passes into these energies. Stiff modes rule the phonons' mean energy, so the Huang–Rhys factor is a lower bound. This isn't the light of a transition within Nb's own d or f shells, which wasn't calculated. The hole is taken from its band's edge, though by this method it first traps itself in this crystal, by 0.36 eV, which would lower the zero-phonon line by as much. In our tests in GaN, this method's emission peaks were 0.15 to 0.9 eV too low.", "O₂ is taken as no richer than at 1000 K and 1 bar, and all else is at 0 K. With the Fermi level less than 3.48 eV above the valence-band top, or less than 0.36 eV below the conduction-band bottom, its energy is below zero, so it would form until it had pushed the Fermi level back.", "The remaining notes are on the crystal's structure and ground state.", "The crystal's relaxation moved far from the starting structure."]}, "run_times": {"this_property": ["Our DFT code, r²SCAN single point (12 atoms, 72 k-points): 22 s on 4 vCPUs (Intel Xeon).", "Our DFT code, HSE06 single point with band energies (12 atoms, 40 k-points, bands at 3 k-points): 31 s on 16 vCPUs (AMD EPYC).", "Our DFT code, r²SCAN single point with band energies (12 atoms, 126 k-points, bands at 4 k-points): 12 s on 4 vCPUs (Intel Xeon).", "Our DFT code, r²SCAN DFPT Γ-point phonons, permittivity and Born charges with their ground state (12 atoms, 72 k-points, further k-points of its own for the field's response): 23 s on 16 vCPUs (AMD EPYC).", "pydefect, finite-size charge corrections, 13 runs: 2 to 3 s each on 4 vCPUs (AMD EPYC), summing to 35 s.", "Our DFT code, r²SCAN single point, 4 runs (72 atoms, 1 k-point): from 49 s (charged cell) to 74 s (spin-polarised, charged cell) on 4 vCPUs (Intel Xeon), summing to 4.0 min.", "Its runs, timed or not, include those on the perfect crystal, and any on an element, but not those behind its hull of competing phases."]}}